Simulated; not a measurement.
{"material": "Fm-3m ScB₁₂(111) on Fm-3m Au(111)", "family": "joints between two conductors", "design": {"substrate": "Au", "film": "ScB12", "fit": 1}, "method": "One abrupt interface between two stoichiometric slabs in vacuum, at 0 K, with the film strained to the substrate. Indices are on the axes of each space group's standard setting. Each crystal was relaxed beforehand in r²SCAN+rVV10 in VASP. The learned potential PET-MAD ranked its faces and endings, and with D3 chose the arrangement, and but for magnetic metals and some other magnets set the film's thinning and inner displacements and each slab's far face, which DFT holds as they are. r²SCAN+rVV10 in our DFT code (PAW, 480 eV, dipole correction) relaxed up to 6 Å on each side of the interface, and the same atoms of each slab alone, for up to three pairs of endings. The values are those of the pair with the highest work of separation less the cost of its two cuts, which is the potential's less what the bare slabs gain in DFT.", "check_against_measurements": {"summary": "The works were compared with published values for 30 pairs. The 6 pairs of solid elements, whose values rest on estimated surface energies, were 0.27 J/m² off (root mean square), but the 24 of a metal on a carbide, nitride or boride, mostly measured as liquid drops and then raised by 28% (the median by which the solid metals' calculated surface energies exceed their liquids' measured surface tensions), were 1.3 J/m² too high on average, and their differences hardly beat predicting none (1.15 against 1.26 J/m²). The work functions of 41 faces, nearly all of elements, were 0.31 eV off, and 0.11 eV too low on average. Works between other compounds, and the distance, are unchecked. About a fifth of the library was added after this comparison: most of its magnets, ordered alloys and semimetals, every crystal of over 24 atoms, and those with Pr, Nd or a noble gas.", "properties": {"work of separation": {"bar": "missed, with an error in a change of 1.18 J/m², against a bar of 0.45 and 1.44 for predicting no change", "least_change_taken_as_resolved": "1.45 J/m²"}, "contact potential": {"bar": "missed, with an error in a change of 0.41 eV, against a bar of 0.30 and 0.82 for predicting no change", "least_change_taken_as_resolved": "0.45 eV"}}}, "warnings": ["Nothing tests how far the two crystals would react in time, or whether this interface could be grown. Other faces, endings or oxygen contents can give very different values."], "caution": "Some of these results are doubtful; see the notes after them.", "substrate": {"formula": "Au", "space_group": "Fm-3m", "lattice_lengths_A": [4.112, 4.112, 4.112], "face": "(111)", "cells_in_the_ending": 1, "outer_planes_before_relaxing": "Au, Au at 2.4 Å", "bare_work_function_eV": 5.26}, "film": {"formula": "ScB12", "space_group": "Fm-3m", "lattice_lengths_A": [7.398, 7.398, 7.398], "face": "(111)", "cells_in_the_ending": 1, "outer_planes_before_relaxing": "B₃, Sc at 0.7 Å, B₃ at 1.4 Å, B₆ at 2.8 Å", "on_the_relaxed_bare_face": "each element's outermost atom lies at a depth of 0.0 Å for B and 0.7 Å for Sc", "note": "The lattice lengths are the unstrained crystal's, and the bare levels the strained film's.", "bare_work_function_eV": 5.22}, "fit": "4 cells of ScB₁₂(111) on 13 of Au(111), with [01-1] along [3-41], in 95.2 Å² and 221 atoms; the film is strained by +0.2% and +0.2% in the plane and +0.1% along its normal", "values": {"work_of_separation_J_per_m2": 2.81, "shortest_distance_across_A": 2.17, "contact_potential_eV": -0.04}, "standard_errors": {}, "definitions": {"work_of_separation_J_per_m2": "The energy to part the interface into two relaxed slabs, with the film still strained.", "shortest_distance_across_A": "The shortest distance between an atom of the substrate and one of the film.", "contact_potential_eV": "The film's work function less the substrate's, on the bare faces that join."}, "search": ["the learned potential PET-MAD, with D3's dispersion, relaxed 32 placings of 2 pairs of endings, and has a work of separation of 2.72 J/m² for this one", "ScB₁₂ ends, before relaxing and in one cell of its face, in B₃, Sc at 0.7 Å, B₃ at 1.4 Å, B₆ at 2.8 Å"], "other_endings": ["in the same DFT with ScB₁₂ ending in B₆, B₃ at 1.4 Å, Sc at 2.1 Å, B₃ at 2.8 Å, which ranks 0.67 J/m² behind: contact potential +0.50 eV and work of separation 2.16 J/m², with a bare work function of 5.76 eV for ScB₁₂ and B–Au nearest across (its joined cell's furthest atom, of B, moved 0.43 Å; less sure, for a rearranged bare slab)"], "bonding": "shortest distance across 2.17 Å (B–Au, the film's atom first); contacts within 1.17 times their covalent radii and 0.7 Å of both atoms' shortest: B–Au 22.1 per nm² at 2.17–2.41 Å, Sc–Au 3.2 per nm² at 3.02–3.04 Å", "structure": {"cell_A": [[-2.907, 10.071, 0.0], [-7.268, -7.554, 0.0], [0.0, 0.0, 38.4]], "symbols": "Au Au Au Au Au Au Au Au Au Au Au Au Au Au Au Au Au Au Au Au Au Au Au Au Au Au Au Au Au Au Au Au Au Au Au Au Au Au Au Au Au Au Au Au Au Au Au Au Au Au Au Au Au Au Au Au Au Au Au Au Au Au Au Au Au B B B B B B B B B Sc B B B B B B B B B B B B Sc B B B B B B B B B B B B Sc B B B B B B B B B B B B Sc B B B B B B B B B B B B Sc B B B B B B B B B B B B Sc B B B B B B B B B B B B Sc B B B B B B B B B B B B Sc B B B B B B B B B B B B Sc B B B B B B B B B B B B Sc B B B B B B B B B B B B Sc B B B B B B B B B B B B Sc B B B", "substrate_atoms": 65, "positions_from_the_learned_potential_A": [[-5.81, -3.36, 7.68], [-5.81, -5.04, 10.11], [-4.36, -4.2, 12.48], [-5.82, -3.36, 14.96], [-6.13, -5.35, 17.55], [-7.27, -0.84, 7.68], [-7.27, -2.52, 10.11], [-5.81, -1.68, 12.48], [-7.27, -0.89, 14.85], [-6.88, -2.64, 17.53], [-8.72, 1.68, 7.68], [-8.72, -0.0, 10.11], [-7.27, 0.84, 12.48], [-8.74, 1.63, 14.92], [-8.76, -0.59, 17.31], [-4.36, -0.84, 7.68], [-4.36, -2.52, 10.11], [-2.91, -1.68, 12.48], [-4.33, -0.81, 14.88], [-4.12, -1.92, 17.41], [-5.81, 1.68, 7.68], [-5.81, -0.0, 10.11], [-4.36, 0.84, 12.48], [-5.82, 1.68, 14.77], [-6.01, 0.05, 17.2], [-7.27, 4.19, 7.68], [-7.27, 2.51, 10.11], [-5.81, 3.36, 12.48], [-7.31, 4.21, 14.85], [-7.13, 2.64, 17.18], [-2.91, 1.68, 7.68], [-2.91, -0.0, 10.11], [-1.45, 0.84, 12.48], [-2.87, 1.71, 14.86], [-2.43, 0.22, 17.28], [-4.36, 4.19, 7.68], [-4.36, 2.51, 10.11], [-2.91, 3.36, 12.48], [-4.39, 4.22, 14.92], [-4.34, 2.28, 17.2], [-5.81, 6.71, 7.68], [-5.81, 5.03, 10.11], [-4.36, 5.88, 12.48], [-5.84, 6.73, 14.84], [-6.32, 5.34, 17.29], [-7.27, -5.88, 7.68], [-2.91, 10.07, 10.11], [-8.72, 3.36, 12.48], [-7.27, -5.87, 14.97], [-9.73, 1.96, 17.54], [-1.45, 4.19, 7.68], [-1.45, 2.51, 10.11], [-7.27, -4.2, 12.48], [-1.44, 4.19, 14.98], [-1.59, 2.88, 17.56], [-2.91, 6.71, 7.68], [-2.91, 5.03, 10.11], [-8.72, -1.68, 12.48], [-2.9, 6.67, 14.84], [-3.63, 4.88, 17.53], [-1.45, -0.84, 7.68], [-4.36, 7.55, 10.11], [-2.91, 8.39, 12.48], [-1.41, -0.82, 14.84], [-4.34, 7.53, 17.18], [-2.06, -1.2, 30.4], [-3.18, -2.56, 30.35], [-3.3, 8.45, 30.4], [-2.95, 6.73, 30.35], [-5.72, 5.87, 30.72], [-4.04, 5.45, 30.71], [-5.43, -3.6, 29.09], [-6.54, 6.02, 29.1], [-4.17, -2.4, 28.96], [-4.42, 7.51, 28.24], [-6.35, -3.91, 27.68], [-5.88, 5.32, 27.68], [-3.93, -1.41, 27.63], [-2.74, 7.1, 26.22], [-3.91, 5.88, 26.22], [-3.2, -2.14, 26.22], [-5.63, 6.3, 26.22], [-5.6, -4.64, 26.22], [-6.87, 5.03, 26.22], [-2.49, 8.09, 24.77], [-2.95, -1.15, 24.77], [-4.9, 5.59, 24.77], [-4.42, -3.37, 24.08], [-3.45, 7.91, 23.35], [-2.29, -1.91, 23.37], [-4.55, 6.52, 23.36], [-5.7, 6.32, 22.03], [-6.87, 5.07, 22.05], [-6.11, -2.98, 21.94], [-5.69, -4.64, 21.91], [-4.82, -1.69, 21.93], [-3.15, -2.04, 21.8], [-5.32, 7.06, 20.45], [-3.53, 6.99, 20.43], [-1.46, -1.5, 20.43], [-5.32, 4.48, 19.95], [-3.44, -3.31, 19.08], [-5.16, -2.78, 19.18], [-4.72, -4.46, 19.17], [-7.15, 0.06, 30.4], [-8.27, -1.3, 30.35], [-5.48, -0.36, 30.4], [-5.13, -2.08, 30.35], [-7.9, -2.94, 30.72], [-6.22, -3.36, 30.71], [-3.25, 5.21, 29.09], [-1.45, 4.76, 29.1], [-1.99, 6.41, 28.96], [-6.6, -1.3, 28.24], [-4.17, 4.9, 27.68], [-8.06, -3.5, 27.68], [-9.02, -0.16, 27.63], [-4.92, -1.72, 26.22], [-6.09, -2.93, 26.22], [-8.28, -0.88, 26.22], [-7.81, -2.51, 26.22], [-3.42, 4.17, 26.22], [-1.78, 3.77, 26.22], [-4.67, -0.72, 24.77], [-8.04, 0.11, 24.77], [-7.08, -3.22, 24.77], [-2.23, 5.44, 24.08], [-5.58, -0.97, 23.39], [-7.33, -0.63, 23.43], [-6.75, -2.29, 23.43], [-7.84, -2.52, 22.07], [-1.79, 3.84, 22.08], [-4.03, 5.84, 21.74], [-3.54, 4.19, 21.81], [-2.71, 7.04, 22.0], [-8.31, -0.84, 21.99], [-7.5, -1.58, 20.59], [-5.8, -1.99, 20.51], [-6.3, -0.31, 20.54], [-7.28, -4.16, 20.02], [-8.34, -1.9, 19.19], [-2.71, 6.2, 19.09], [-2.23, 4.42, 19.19], [-3.52, 3.83, 30.4], [-4.64, 2.47, 30.35], [-1.85, 3.41, 30.4], [-1.49, 1.69, 30.35], [-4.27, 0.84, 30.72], [-2.58, 0.42, 30.71], [-6.88, 1.44, 29.09], [-5.09, 0.98, 29.1], [-5.63, 2.63, 28.96], [-2.96, 2.48, 28.24], [-7.8, 1.13, 27.68], [-4.42, 0.28, 27.68], [-5.38, 3.62, 27.63], [-1.29, 2.06, 26.22], [-2.46, 0.84, 26.22], [-4.65, 2.89, 26.22], [-4.18, 1.27, 26.22], [-7.05, 0.4, 26.22], [-5.41, -0.01, 26.22], [-1.04, 3.06, 24.77], [-4.4, 3.89, 24.77], [-3.44, 0.56, 24.77], [-5.87, 1.66, 24.08], [-1.98, 2.73, 23.42], [-3.65, 3.3, 23.38], [-3.28, 1.55, 23.42], [-4.12, 1.24, 21.89], [-5.3, 0.01, 21.94], [-7.53, 2.04, 22.06], [-7.03, 0.41, 22.04], [-6.36, 3.36, 21.97], [-4.72, 2.91, 22.04], [-3.96, 2.43, 20.55], [-2.38, 1.73, 20.58], [-2.56, 3.48, 20.55], [-3.79, -0.33, 19.92], [-4.99, 2.06, 19.27], [-6.67, 2.29, 19.28], [-6.04, 0.73, 19.27], [-5.7, -4.98, 30.4], [-6.82, -6.34, 30.35], [-6.93, 4.67, 30.4], [-6.58, 2.95, 30.35], [-9.36, 2.09, 30.72], [-7.67, 1.68, 30.71], [-1.79, 0.18, 29.09], [-2.91, 9.8, 29.1], [-0.54, 1.37, 28.96], [-8.05, 3.74, 28.24], [-2.71, -0.13, 27.68], [-9.51, 1.54, 27.68], [-7.56, -5.19, 27.63], [-6.37, 3.32, 26.22], [-7.55, 2.1, 26.22], [-6.83, -5.92, 26.22], [-9.27, 2.53, 26.22], [-1.96, -0.86, 26.22], [-3.23, 8.8, 26.22], [-6.13, 4.31, 24.77], [-6.58, -4.92, 24.77], [-8.53, 1.82, 24.77], [-0.78, 0.4, 24.08], [-7.1, 3.99, 23.43], [-5.87, -5.57, 23.4], [-8.41, 2.78, 23.39], [-9.24, 2.42, 21.83], [-3.14, 8.72, 21.74], [-2.41, 0.82, 22.08], [-1.9, -0.82, 22.04], [-1.26, 2.15, 21.92], [-6.91, -5.92, 22.02], [-9.1, 3.59, 20.53], [-7.46, 2.97, 20.57], [-7.75, 4.69, 20.56], [-8.56, 0.73, 19.98], [-7.21, -6.66, 19.19], [-1.63, 1.21, 19.18], [-1.19, -0.45, 19.08]], "relaxed_positions_A": [[-5.81, -3.36, 7.68], [-5.81, -5.04, 10.11], [-4.36, -4.2, 12.48], [-5.81, -3.37, 14.95], [-6.13, -5.33, 17.49], [-7.27, -0.84, 7.68], [-7.27, -2.52, 10.11], [-5.81, -1.68, 12.48], [-7.27, -0.9, 14.85], [-6.89, -2.63, 17.47], [-8.72, 1.68, 7.68], [-8.72, -0.0, 10.11], [-7.27, 0.84, 12.48], [-8.68, 1.62, 14.86], [-8.8, -0.59, 17.32], [-4.36, -0.84, 7.68], [-4.36, -2.52, 10.11], [-2.91, -1.68, 12.48], [-4.32, -0.82, 14.87], [-4.14, -1.88, 17.39], [-5.81, 1.68, 7.68], [-5.81, -0.0, 10.11], [-4.36, 0.84, 12.48], [-5.8, 1.66, 14.75], [-6.05, 0.07, 17.19], [-7.27, 4.19, 7.68], [-7.27, 2.51, 10.11], [-5.81, 3.36, 12.48], [-7.3, 4.21, 14.85], [-7.11, 2.65, 17.19], [-2.91, 1.68, 7.68], [-2.91, -0.0, 10.11], [-1.45, 0.84, 12.48], [-2.85, 1.69, 14.85], [-2.38, 0.23, 17.31], [-4.36, 4.19, 7.68], [-4.36, 2.51, 10.11], [-2.91, 3.36, 12.48], [-4.39, 4.18, 14.85], [-4.34, 2.26, 17.18], [-5.81, 6.71, 7.68], [-5.81, 5.03, 10.11], [-4.36, 5.88, 12.48], [-5.87, 6.7, 14.81], [-6.31, 5.34, 17.32], [-7.27, -5.88, 7.68], [-2.91, 10.07, 10.11], [-8.72, 3.36, 12.48], [-7.25, -5.87, 14.94], [-9.76, 1.99, 17.36], [-1.45, 4.19, 7.68], [-1.45, 2.51, 10.11], [-7.27, -4.2, 12.48], [-1.42, 4.17, 14.94], [-1.56, 2.9, 17.49], [-2.91, 6.71, 7.68], [-2.91, 5.03, 10.11], [-8.72, -1.68, 12.48], [-2.89, 6.64, 14.81], [-3.6, 4.86, 17.39], [-1.45, -0.84, 7.68], [-4.36, 7.55, 10.11], [-2.91, 8.39, 12.48], [-1.4, -0.81, 14.82], [-4.37, 7.5, 17.05], [-2.02, -1.19, 30.39], [-3.14, -2.55, 30.34], [-3.26, 8.47, 30.4], [-2.9, 6.74, 30.34], [-5.68, 5.89, 30.71], [-4.0, 5.47, 30.71], [-5.39, -3.58, 29.09], [-6.5, 6.03, 29.09], [-4.13, -2.39, 28.95], [-4.38, 7.53, 28.24], [-6.31, -3.89, 27.67], [-5.83, 5.33, 27.68], [-3.89, -1.4, 27.63], [-2.7, 7.11, 26.21], [-3.87, 5.89, 26.21], [-3.15, -2.13, 26.21], [-5.59, 6.32, 26.21], [-5.56, -4.62, 26.21], [-6.82, 5.04, 26.21], [-2.45, 8.11, 24.77], [-2.91, -1.13, 24.77], [-4.85, 5.61, 24.77], [-4.37, -3.36, 24.08], [-3.39, 7.85, 23.37], [-2.22, -1.81, 23.37], [-4.61, 6.56, 23.37], [-5.62, 6.3, 21.94], [-6.78, 5.07, 21.98], [-6.04, -2.95, 21.98], [-5.59, -4.58, 21.99], [-4.81, -1.65, 21.9], [-3.16, -2.05, 21.85], [-5.35, 7.19, 20.41], [-3.58, 6.89, 20.4], [-1.3, -1.5, 20.42], [-5.15, 4.54, 19.97], [-3.48, -3.21, 19.09], [-5.19, -2.77, 19.16], [-4.71, -4.42, 19.17], [-7.11, 0.07, 30.39], [-8.23, -1.29, 30.34], [-5.44, -0.35, 30.4], [-5.09, -2.07, 30.34], [-7.86, -2.92, 30.71], [-6.18, -3.34, 30.71], [-3.21, 5.23, 29.09], [-1.41, 4.78, 29.09], [-1.95, 6.43, 28.95], [-6.56, -1.28, 28.24], [-4.12, 4.92, 27.67], [-8.02, -3.48, 27.68], [-8.98, -0.14, 27.63], [-4.88, -1.7, 26.21], [-6.05, -2.92, 26.21], [-8.24, -0.87, 26.21], [-7.77, -2.49, 26.21], [-3.38, 4.19, 26.21], [-1.74, 3.78, 26.21], [-4.63, -0.7, 24.77], [-8.0, 0.13, 24.77], [-7.04, -3.2, 24.77], [-2.19, 5.45, 24.08], [-5.55, -0.99, 23.4], [-7.29, -0.55, 23.41], [-6.79, -2.25, 23.42], [-7.78, -2.52, 21.98], [-1.7, 3.83, 21.99], [-3.9, 5.88, 21.87], [-3.43, 4.25, 21.94], [-2.65, 7.13, 21.92], [-8.27, -0.82, 21.95], [-7.51, -1.54, 20.53], [-5.82, -2.01, 20.5], [-6.27, -0.31, 20.54], [-7.28, -4.18, 20.04], [-8.39, -1.88, 19.16], [-2.79, 6.15, 19.09], [-2.31, 4.45, 19.18], [-3.47, 3.85, 30.39], [-4.6, 2.49, 30.34], [-1.8, 3.43, 30.4], [-1.45, 1.71, 30.34], [-4.23, 0.85, 30.71], [-2.54, 0.43, 30.71], [-6.84, 1.45, 29.09], [-5.05, 1.0, 29.09], [-5.59, 2.65, 28.95], [-2.92, 2.5, 28.24], [-7.76, 1.14, 27.67], [-4.38, 0.3, 27.68], [-5.34, 3.64, 27.63], [-1.24, 2.08, 26.21], [-2.42, 0.86, 26.21], [-4.61, 2.91, 26.21], [-4.14, 1.29, 26.21], [-7.01, 0.41, 26.21], [-5.37, 0.01, 26.21], [-1.0, 3.07, 24.77], [-4.36, 3.9, 24.77], [-3.4, 0.57, 24.77], [-5.83, 1.68, 24.08], [-1.94, 2.81, 23.41], [-3.65, 3.26, 23.4], [-3.16, 1.54, 23.42], [-4.14, 1.27, 21.98], [-5.31, 0.05, 21.99], [-7.51, 2.07, 21.98], [-7.03, 0.44, 21.98], [-6.3, 3.37, 21.96], [-4.65, 2.97, 21.97], [-3.88, 2.28, 20.54], [-2.2, 1.83, 20.53], [-2.65, 3.53, 20.53], [-3.7, -0.29, 19.97], [-4.9, 1.99, 19.26], [-6.56, 2.32, 19.26], [-6.02, 0.72, 19.26], [-5.65, -4.96, 30.39], [-6.78, -6.32, 30.34], [-6.89, 4.69, 30.4], [-6.54, 2.97, 30.34], [-9.32, 2.11, 30.71], [-7.63, 1.69, 30.71], [-1.75, 0.19, 29.09], [-2.87, 9.81, 29.09], [-0.5, 1.39, 28.95], [-8.01, 3.75, 28.24], [-2.67, -0.12, 27.67], [-9.47, 1.56, 27.68], [-7.52, -5.18, 27.63], [-6.33, 3.34, 26.21], [-7.5, 2.12, 26.21], [-6.79, -5.9, 26.21], [-9.23, 2.54, 26.21], [-1.92, -0.85, 26.21], [-3.19, 8.82, 26.21], [-6.09, 4.33, 24.77], [-6.54, -4.91, 24.77], [-8.49, 1.83, 24.77], [-0.74, 0.42, 24.08], [-7.03, 4.06, 23.41], [-5.84, -5.59, 23.41], [-8.27, 2.78, 23.4], [-9.24, 2.49, 21.94], [-3.15, 8.82, 21.89], [-2.42, 0.84, 21.97], [-1.94, -0.79, 21.94], [-1.2, 2.12, 21.96], [-6.82, -5.86, 21.96], [-9.01, 3.49, 20.51], [-7.32, 3.06, 20.53], [-7.77, 4.74, 20.55], [-8.63, 0.87, 19.97], [-7.08, -6.75, 19.16], [-1.47, 1.24, 19.16], [-1.05, -0.43, 19.1]], "largest_force_eV_per_A": 0.064}, "notes_on_the_results": {"warnings": ["ScB₁₂ has few states at its Fermi level, which its faces, strain or doping can therefore move, and it's calculated without spin–orbit coupling."]}, "run_times": ["structure search with the learned potential PET-MAD and D3 (221 atoms): 579 s on 16 vCPUs (AMD EPYC).", "r²SCAN+rVV10 relaxation of a slab in our DFT code, 5 runs (65 to 221 atoms): 156 to 1,736 s each on 16 vCPUs (Intel Xeon).", "r²SCAN+rVV10 single point of a slab in our DFT code, 2 runs (221 atoms): 348 to 566 s each on 60 vCPUs (AMD EPYC, Intel Xeon).", "r²SCAN+rVV10 single point of a slab in our DFT code, 3 runs (65 to 156 atoms): 210 to 730 s each on 16 vCPUs (Intel Xeon)."]}